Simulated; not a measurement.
{"formula": "Mg2SiO4", "space_group": "Pnma", "property": "core-level binding energy in X-ray photoemission", "of": {"line": "Si 2p3/2"}, "method": {"name": "HSE06 without the valence electrons' spin–orbit coupling, with a core electron taken out of one atom in a supercell of 112 atoms, and the valence electrons relaxed (ΔSCF)", "program": "our DFT code", "known_error": "In our tests without moments, this calculation in HSE06 missed 25 measured lines of B to Ti by 0.45 eV on average, mostly on the low side."}, "notes": ["The hole leaves the supercell charged. Our DFT code adds 0.73 eV for its periodic images, with the electrons' permittivity of 2.7 to 2.8 that it gives in r²SCAN.", "Counted from the valence band's top, an energy tells as much of that top as of the atom's charge, and a spectrum that is counted from the Fermi level would lie higher.", "The energies are the calculation's own, with no measured line to set their scale. In the supercell, our DFT code's search for a lower state of the electrons was off. Satellites, vibrations and surfaces are left out.", "The remaining notes are on the crystal's structure and ground state.", "The gap in r²SCAN is typically 20 to 30% too narrow, by our tests."], "caution": "The crystal's structure or ground state is in some doubt; see the notes after the results.", "structure": {"cell": {"a": 10.184, "b": 5.974, "c": 4.752}, "sites": [["Mg", "4a", 0, 0, 0], ["Mg", "4c", 0.2232, 0.25, 0.4913], ["Si", "4c", 0.4062, 0.25, 0.9259], ["O", "4c", 0.0535, 0.25, 0.7221], ["O", "4c", 0.4085, 0.25, 0.2659], ["O", "8d", 0.163, 0.5326, 0.2764]], "relaxed_in": "r²SCAN", "starting_structure": "a measured one from the Crystallography Open Database"}, "values": {"binding_energy_from_the_valence_band_top_eV": 98.35, "counted_from": "the valence band's top"}, "ground_state": {"method": "r²SCAN", "program": "our DFT code", "energy_above_hull_meV_per_atom": 0, "magnetic_order": "none"}, "notes_on_the_results": {"notes": ["The same calculation in plain r²SCAN gives 100.90 eV. Part of that difference is the core's own, and alike in all of the element's crystals.", "The remaining notes are on the crystal's structure and ground state.", "Only estimates put some other structures of this formula higher, so one may still be lower. They rest partly on a stored DFT result in ABINIT's r²SCAN, shifted by a fit to the scale of our DFT code's r²SCAN, and partly on structures that a learned potential relaxed, and DFT didn't."]}, "run_times": {"this_property": ["Our DFT code, HSE06 single point (28 atoms, 16 k-points): 21 s on 16 vCPUs (AMD EPYC).", "Our DFT code, r²SCAN DFPT permittivity and Born charges with their ground state (28 atoms, 36 k-points, further k-points of its own for the field's response): 21 s on 16 vCPUs (AMD EPYC).", "pydefect, image-charge correction: 2 s on 4 vCPUs (Intel Xeon).", "Our DFT code, HSE06 ΔSCF core-level binding energy from a ground state and a spin-polarised core-hole run (112 atoms, 4 k-points): 17 min on 32 vCPUs (AMD EPYC).", "Our DFT code, r²SCAN single point (28 atoms, 16 k-points): 9 s on 4 vCPUs (AMD EPYC).", "Our DFT code, r²SCAN ΔSCF core-level binding energy from a ground state and a spin-polarised core-hole run (112 atoms, 4 k-points): 93 s on 16 vCPUs (AMD EPYC).", "Together these used 9.8 vCPU-hours."]}}